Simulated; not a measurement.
{"formula": "Li4MnPdO6", "space_group": "C2", "property": "Bader charges", "method": {"name": "r²SCAN+U (U = 1.7 eV on Mn), with Bader's analysis of the density", "program": "our DFT code", "known_error": "In our tests on over 100 crystals, our DFT code's and VASP's mean charges of an element differed by 0.01 e in the median, and by about 0.3 e at most, in perchlorates, where our DFT code's match a calculation with all the electrons."}, "notes": ["A Bader charge is not an oxidation state: in a salt it's usually smaller, and in an alloy it also counts how the atoms share the space.", "Our own script averages the atoms' charges, and gives any maximum of the density on a bond between two like atoms of a non-metal or metalloid to those atoms.", "The remaining notes are on the crystal's structure and ground state.", "In our tests on oxides, the gap in r²SCAN with a U missed measured ones by 0.5 eV on average, and was about as often too wide as too narrow.", "r²SCAN+U can choose the wrong magnetic order, or give one to a crystal that really has none."], "caution": "The crystal's structure or ground state is in some doubt; see the notes after the results.", "structure": {"cell": {"a": 5.013, "b": 8.674, "c": 5.043, "beta": 109.51}, "sites": [["Li", "2a", 0, 0, 0], ["Li", "2a", 0, 0.3245, 0], ["Li", "2a", 0, 0.6616, 0], ["Li", "2b", 0, 0.1622, 0.5], ["Mn", "2b", 0, 0.4953, 0.5], ["Pd", "2b", 0, 0.8289, 0.5], ["O", "4c", 0.2257, 0.6552, 0.7318], ["O", "4c", 0.2373, 0.4899, 0.2724], ["O", "4c", 0.2422, 0.3417, 0.7297]], "relaxed_in": "r²SCAN+U (U = 1.7 eV on Mn)", "starting_structure": "a calculated one from the Open Quantum Materials Database"}, "values": {"mean_charges_e": {"Li": 0.9, "Mn": 1.99, "Pd": 1.44, "O": -1.17}, "mean_basin_volumes_Å3": {"Li": 2.9, "Mn": 6.5, "Pd": 10.6, "O": 12.5}}, "ground_state": {"method": "r²SCAN+U", "program": "our DFT code", "energy_above_hull_meV_per_atom": 5, "magnetic_order": "ferromagnetic", "kind_of_order_is_decided_in_this_method": false}, "notes_on_the_results": {"notes": ["The remaining notes are on the crystal's structure and ground state.", "The magnetic order is undecided, since the lowest states are too close to rank with confidence.", "The gap depends on the order: in r²SCAN+U and on the same k-points, another state, with opposed spins and no net moment, has a gap that is 0.11 eV wider."]}, "run_times": {"this_property": ["Our DFT code, r²SCAN+U single point with Bader charges (12 atoms, 8×8×8 k-mesh, spin-polarised): 22 s on 16 vCPUs (AMD EPYC)."]}}